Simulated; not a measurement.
{"formula": "Mg2CdTeSe2", "space_group": "Cmc2_1", "property": "surface energy and band edges", "of": {"face": "(3 1 0)", "termination": "MgCdTeSe, with MgSe at 0.19 Å beneath it as cut"}, "method": {"name": "r²SCAN+rVV10 on a slab, with HSE06 for the band edges that are marked so", "program": "dft", "known_error": "In our tests on ten faces, ionisation energies were on average 0.4 eV off in HSE06 and 0.8 in r²SCAN, and up to 1.1 and 1.7 too low (MgO), and seven faces' affinities 0.3 and 0.4 eV off on average, and up to 0.9 and 1.2; the surface energy is untested."}, "notes": ["The band edges are the crystal's own, and leave out the face's states in the gap.", "The cut breaks 2.2 Cd–Se (2.66 Å), 2.2 Mg–Se (2.57 Å) and 2.2 Mg–Te (2.78 Å) bonds per nm², for the two new faces together.", "The slab is bare and stoichiometric. A learned potential (PET-OMat) chose its cut and starting positions, from which r²SCAN+rVV10 relaxed it, with its middle held. A reconstruction may have been missed.", "The remaining notes are on the crystal's structure and ground state.", "The gap in r²SCAN+rVV10 is typically 20 to 30% too narrow, by our tests.", "With spin–orbit coupling a gap in r²SCAN+rVV10 is usually too narrow, so it needn't be nearer the real one than the gap without."], "values": {"surface_energy_J_per_m2": 0.48, "ionisation_energy_eV": 6.27, "electron_affinity_eV": 3.82, "ionisation_energy_hse06_eV": 6.52, "electron_affinity_hse06_eV": 3.71, "gap_at_face_eV": 2.27, "filled_surface_states_above_valence_top_eV": 0.17, "tensile_surface_stress_averaged_over_directions_N_per_m": 0.1, "outer_atoms_move_out_from_slab_middle_A": {"Te": 0.29, "Se": 0.14, "Cd": -0.61, "Mg": -0.61}}, "structure": {"cell": {"a": 13.077, "b": 7.498, "c": 7.064}, "sites": [["Mg", "8b", 0.1778, 0.156, 0], ["Cd", "4a", 0, 0.3163, 0.4743], ["Te", "4a", 0, 0.3206, 0.8734], ["Se", "8b", 0.1733, 0.1613, 0.3641]], "relaxed_in": "r²SCAN+rVV10", "starting_structure": "a calculated one from the Alexandria database", "slab": {"atoms": 60, "thickness_A": 18.8, "surface_cell": {"a": 7.06, "b": 13.01, "gamma": 90.0}}}, "ground_state": {"method": "r²SCAN+rVV10", "program": "dft", "energy_above_hull_meV_per_atom": 57, "magnetic_order": "none"}, "notes_on_the_results": {"notes": ["The values leave out spin–orbit coupling, which takes the crystal's gap from 2.45 to 2.29 eV, and can move both band edges."]}, "run_times": {"this_property": ["The learned potential PET-OMat, first guess at the structure, which DFT may not use (12 atoms): 8 s on 4 vCPUs (AMD EPYC).", "The learned potential PET-OMat, screening and relaxations of candidate slabs, 3 runs (at most 128 atoms): from 47 s (1 face) to 6.8 min (12 faces) on 16 vCPUs (AMD EPYC), summing to 9.0 min.", "r²SCAN+rVV10 single point, 4 runs (cell with vacuum): from 20 s (36 atoms, 9 k-points) to 31 s (60 atoms, 6 k-points) on 16 vCPUs (AMD EPYC), summing to 93 s.", "r²SCAN+rVV10 single point, 3 runs (cell with vacuum): from 28 s (24 atoms, 4 k-points) to 35 s (36 atoms, 2 k-points) on 4 vCPUs (AMD EPYC), summing to 92 s.", "r²SCAN+rVV10 single point, 6 runs: from 14 s (12 atoms, 36 k-points) to 1.8 min (36 atoms, 6 k-points, cell with vacuum) on 4 vCPUs, summing to 4.4 min.", "r²SCAN+rVV10 relaxation in a fixed cell, 3 runs (cell with vacuum, 4 steps): from 59 s (24 atoms, 9 k-points) to 1.8 min (36 atoms, 6 k-points) on 4 vCPUs (Intel Xeon 6975P-C), summing to 3.9 min.", "r²SCAN+rVV10 relaxation in a fixed cell, 3 runs (cell with vacuum, 5 steps): from 35 s (36 atoms, 9 k-points) to 74 s (60 atoms, 6 k-points) on 16 vCPUs (AMD EPYC), summing to 2.6 min.", "r²SCAN+rVV10 single point with band energies, 3 runs (cell with vacuum): from 46 s (36 atoms, 9 k-points, bands at 16 k-points) to 2.0 min (60 atoms, 6 k-points, bands at 14 k-points) on 16 vCPUs (AMD EPYC), summing to 3.5 min.", "r²SCAN+rVV10 single point with band energies, 2 runs (12 atoms, bands at 1 k-point): 14 s (3×3×3 k-mesh) and 18 s (36 k-points) on 4 vCPUs (AMD EPYC).", "HSE06 single point (12 atoms, 36 k-points): 14 s on 16 vCPUs (AMD EPYC).", "HSE06 single point, 3 runs (cell with vacuum): from 41 s (24 atoms, 4 k-points) to 52 s (36 atoms, 2 k-points) on 16 vCPUs (AMD EPYC), summing to 2.2 min.", "Together these used 5.8 vCPU-hours.", "These runs were for 3 cuts of its faces together."]}}